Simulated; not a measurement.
{"formula": "BaCuO2", "space_group": "Cmcm", "property": "orbital make-up of the electronic states", "method": {"name": "r²SCAN, with Löwdin's projections of the states", "program": "our DFT code", "known_error": "In our tests on 61 crystals, our DFT code and VASP agreed within 0.05 eV on a centre and 1 point on a share nine times in ten, but another choice of orbitals often changes a share by 10 to 60% of itself, and typically moves a centre by 0.1 eV, or by 0.3 for an early metal's d and 0.7 for a metal's p."}, "notes": ["Our DFT code projects the states on free atoms' orbitals, made orthogonal by Löwdin's method, and our own script averages over energy, so counts and shares are approximate.", "A shell's centre is the mean energy of the middle 80% of its filled states, over all its element's atoms, and its marks are the means around their 10% and 90% points. Its count includes its share of the bonds, so a formally empty shell has one too.", "What a shell has below the lowest energy that is counted, as in the 2s bands of N, O and F, is left out, so its count can be short.", "Energies are from the valence-band top, and states are counted down to −12 eV, or −17 for Ba 5p. A shell may have gaps between its marks, so its centre is a mean and needn't be a level. Weight in a distant band can pull a mark far out, and the centre too.", "The shares of the highest filled and the lowest empty state are means over any states that are degenerate with them. Those within 0.3 eV can differ, since a flatter band nearby can outweigh that state.", "The rest of the states lies in shells that aren't named, such as most elements' outer s, or in no orbital, as between the atoms. Most metals' empty p shells aren't projected on, so their neighbours' counts and shares take in part of that weight.", "The empty d shell of Ba is projected on for the shares, and not for the counts.", "The d shell of Ba is wide enough to take in part of the neighbours' states, so its weight in the filled states can be too high.", "These states are calculated without spin–orbit coupling, which would split Ba 5p.", "The remaining notes are on the crystal's structure and ground state.", "r²SCAN can choose the wrong magnetic order, or give one to a crystal that really has none."], "caution": "The crystal's structure or ground state is in some doubt; see the notes after the results.", "structure": {"cell": {"a": 3.963, "b": 16.542, "c": 4.019}, "sites": [["Ba", "4c", 0, 0.1643, 0.25], ["Cu", "4c", 0, 0.4391, 0.25], ["O", "4c", 0, 0.3249, 0.25], ["O", "4c", 0, 0.5524, 0.25]], "relaxed_in": "r²SCAN", "starting_structure": "a calculated one from the Materials Project"}, "values": {"filled_shells": {"Ba 5p": {"electrons_per_atom": 5.9, "centre_eV": -11.84, "lower_mark_eV": -12.2, "upper_mark_eV": -10.8}, "Cu 3d": {"electrons_per_atom": 9.3, "centre_eV": -2.85, "lower_mark_eV": -4.9, "upper_mark_eV": -1.2}, "O 2p": {"electrons_per_atom": 5.2, "centre_eV": -2.98, "lower_mark_eV": -5.5, "upper_mark_eV": -1.1}}, "shares_within_0.3_eV_of_the_valence_band_top_percent": {"O 2p": 56, "Cu 3d": 36, "Ba 5d": 2, "the rest": 6}, "shares_within_0.3_eV_of_the_conduction_band_bottom_percent": {"Cu 3d": 52, "O 2p": 38, "Ba 5d": 3, "the rest": 6}, "shares_of_the_highest_filled_state_percent": {"O 2p": 57, "Cu 3d": 36, "Ba 5d": 2, "the rest": 5}, "shares_of_the_lowest_empty_state_percent": {"Cu 3d": 57, "O 2p": 35, "Ba 5d": 1, "the rest": 8}}, "ground_state": {"method": "r²SCAN", "program": "our DFT code", "energy_above_hull_meV_per_atom": 0, "magnetic_order": "antiferromagnetic"}, "notes_on_the_results": {"notes": ["The highest energy at which Ba 5p holds most of the states is −11.48 eV, and the next band begins 4.95 eV above that.", "The remaining notes are on the crystal's structure and ground state.", "Without a U, the gap in r²SCAN of a compound with moments on an open d shell can be several times too narrow."]}, "run_times": {"this_property": ["Our DFT code, r²SCAN single point with density of states, 2 runs (16 atoms, 256 k-points, 1,575-point k-mesh for the density of states, spin-polarised): 90 to 92 s each on 16 vCPUs (AMD EPYC).", "Of these, the runs added for the analysis of the shells used 24 vCPU-minutes.", "Of these, the runs added for the analysis of the band edges used 25 vCPU-minutes."]}}